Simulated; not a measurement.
{"property": "adsorption energy", "adsorbate": "ZrCl4", "adsorbate_name": "zirconium tetrachloride", "adsorbate_formula": "Cl4Zr", "surface": "α-quartz SiO₂(10-10) with 7.6 vicinal silanols per nm²", "series": ["Adsorption of the compounds MCl4 on α-quartz SiO₂(10-10) with 7.6 vicinal silanols per nm², changing the central atom M", "Adsorption of ZrCl4 on hydroxylated SiO₂, changing its form and face"], "definition": "The energy of the slab with one adsorbate, less those of the relaxed clean slab and the free adsorbate, so that a negative one means binding. It has no zero-point, thermal or spin–orbit term.", "method": "Plane-wave PAW DFT, with a dipole correction and Gaussian smearing of 0.01 eV, extrapolated to none. r²SCAN+rVV10 relaxed the slabs at a cutoff of 570 eV with the Γ point. rev-vdW-DF2, RPBE-D3, HSE06-D3 and ωB97M-V are self-consistent single points on those structures, at 510 eV (570 for ωB97M-V). D3 is the dftd3 library's, with zero damping for RPBE and Becke–Johnson damping for HSE06. The free adsorbate is in a box, at Γ. The DFT code's cutoffs are the middle of a smooth edge, and its single points have its search for lower electronic states. The slab's runs have no spin, and that with the adsorbate was tested for a magnetic state.", "slab": "The slab was cut from the bulk crystal, with six planes of Si. Its lowest layers are held at the bulk's places, and their cut bonds are capped with OH. Its top was annealed with the learned potential PET-MAD-S 1.6, and r²SCAN+rVV10 then chose among several forms. Its cell has 30 Si, 70 O and 20 H, and one adsorbate on one side, which is 0.76 per nm².", "search": "The learned potential PET-MAD with D3 and another learned potential proposed poses from 208 starts and 48 further moves. DFT took a few steps in 10 trials, and went on to relax 3. The search was for the whole molecule, and didn't look for its reactions, whose products may lie much lower. Starts were put in contact, so a barrier may lie between the gas and a structure here.", "known_errors": "Against 14 measured energies of small molecules on hydroxylated silica, r²SCAN+rVV10 failed our check. It missed them by 0.51 eV on average (95% of their mean), mostly binding too strongly, and changes between like cases by 0.30 eV (326%). The other methods' errors in the energies were 83% in rev-vdW-DF2, 78% in RPBE-D3, 101% in HSE06-D3 and 93% in ωB97M-V. All but one of those cases set a powder against the best site of a small patch of glass, which has deep hollows and strained Si. They leave out additions across a Si–O bond, by a rule made after the first results. On quartz, the one crystal, r²SCAN+rVV10's error was 5%. None of those adsorbates had Cl or Zr. In 76 adsorptions of molecules on silicon and, less often, its oxide and nitride, mostly weak ones, the mean differences from our values corrected to CCSD(T) were 8% (0.05 eV) for r²SCAN+rVV10, 10% for rev-vdW-DF2, 12% for ωB97M-V, 15% for RPBE-D3 and 17% for HSE06-D3. In 70 random cases, two searches that were at least as thorough as this one differed by over 0.05 eV in five (by up to 1.2 eV, or about 50%), and in a sixth only one of them found a minimum with the molecule whole. So a lower structure is missed in a few per cent or more. In 25 cases, 1.3 to 2 times the area moved the energy by 0.02 eV on average (1%), and 0.19 at most. In 27 cases on nine crystalline faces, a slab half as thick again moved it by 0.01 eV on average (1%) and 0.08 at most, but on rutile TiO₂(110) the thickness moved it by up to 0.3 eV (12%).", "adsorption_energy_eV": {"r²SCAN+rVV10": -1.02, "rev-vdW-DF2": -0.8, "RPBE-D3": -0.72, "HSE06-D3": -1.08, "ωB97M-V": -1.06}, "agreement": "The 5 functionals agree on the sign. They span 0.36 eV, or 35% of r²SCAN+rVV10's value.", "log10_of_the_desorption_rate_per_s": {"about": "Only an estimate, which takes the binding energy for the barrier. Its prefactor of 1e16 per second is assumed, and could be off by two or three powers of ten. Each 0.1 eV of error in the energy is about another, and r²SCAN+rVV10 mostly binds too strongly, so the true rate is probably higher, and may lie outside the range. A reaction may come first.", "150 °C": {"r²SCAN+rVV10": 4, "range_over_the_functionals": [3, 7]}, "300 °C": {"r²SCAN+rVV10": 7, "range_over_the_functionals": [7, 10]}}, "in_r²SCAN+rVV10": {"geometry": {"about": "A bond here is a distance within 0.4 Å of the sum of two covalent radii, or 0.3 Å with H.", "binding": "Its Zr is bonded to 1 O of the surface. It accepts 1 hydrogen bond.", "bonds_to_the_surface": {"adsorbate Zr (which had bonds to 4 Cl) to surface O (which had bonds to 1 H and 1 Si)": {"ang": [2.33], "bond_index_ICOBI": [0.28]}}, "hydrogen_bonds_ang": [{"surface O–H···Cl": 2.14}], "height_of_its_lowest_Cl_over_the_outermost_O_ang": 1.98, "its_most_changed_bonds_free_and_adsorbed_ang": {"Zr–Cl": [[2.323, 2.408], [2.323, 2.363], [2.324, 2.336], [2.323, 2.333]]}, "largest_move_in_the_slab_but_for_H_ang": {"O": 0.3}, "shortest_distance_to_its_periodic_images_ang": 7.15}, "parts_of_the_energy_eV": {"straining_the_slab": 0.28, "straining_the_adsorbate": 0.41, "joining_the_two_in_those_shapes": -1.71}, "rVV10's_term_within_the_whole_eV": -0.38, "bader_charges_e": {"net_on_the_adsorbate's_atoms": 0.0, "at_its_closest_bonds_before_and_after": {"adsorbate Zr (which had bonds to 4 Cl)": [2.35, 2.42], "surface O (which had bonds to 1 H and 1 Si)": [-1.49, -1.51]}}, "dipole_of_the_free_adsorbate_debye": 0.01, "shift_of_the_vacuum_level_on_adsorption_eV": 0.53, "vibrations": {"about": "Harmonic and unscaled. The slab is fixed but for atoms bonded to the adsorbate (unless 6.5 or more times as heavy as their partner), so some modes are partly the slab's. The zero-point change is with all of it fixed. The adsorbed list has only modes with over 12% of their kinetic energy on the adsorbate, so it may lack the Zr–O stretching against the surface, in which mostly the slab's lighter atom moves. Modes against the surface are rough, and those under 100 cm⁻¹ aren't listed.", "free_per_cm": [425, 423, 422, 373, 105, 104, 104], "adsorbed_per_cm": [404, 398, 383, 332, 156, 144, 130, 111, 106], "change_of_zero_point_energy_on_adsorption_eV": 0.02}, "other_relaxed_structures": [{"binding": "Its Zr is bonded to 1 O of the surface. It accepts 2 hydrogen bonds.", "closest_bonds": ["adsorbate Zr (which had bonds to 4 Cl) to surface O (which had bonds to 1 H and 1 Si), 2.23 Å"], "energy_from_the_same_zero_eV": -0.95}, {"binding": "No atom of it is within bonding distance of the surface, and it has no ordinary hydrogen bond.", "energy_from_the_same_zero_eV": -0.41}], "structure": {"about": "In Å, from the slab's nearest atom, with z along the outward normal.", "cell_ang": [[11.121, 0.0, 0.0], [0.937, 11.766, 0.0], [0.0, 0.0, 30.0]], "adsorbate": ["Zr -3.10 -0.69 1.96", "Cl -3.43 -2.98 1.45", "Cl -2.85 -0.97 4.26", "Cl -1.11 0.64 1.71", "Cl -5.08 0.55 1.91"], "nearest_atoms_of_the_slab": ["H 0.00 0.00 0.00", "O -3.08 -0.48 -0.36", "H -3.07 -4.96 -0.29", "H -4.68 2.08 -0.36", "H -3.34 0.48 -0.55", "O 0.49 -0.39 -0.75", "H -5.76 -4.30 -0.33", "O -2.20 -5.12 -0.69", "O -3.81 1.95 -0.77", "O -1.89 -2.57 -1.44", "O -7.13 1.85 -0.35", "O -5.37 -5.19 -0.33", "Si -2.93 -1.38 -1.73", "O -6.08 -0.21 -1.51", "O -6.46 -2.72 -0.70", "O -4.35 -2.04 -2.13"]}}, "orbital_levels_from_the_vacuum_eV": {"about": "A thin slab's edges differ from a thick crystal's, and may be those of either face. An empty level within 1.2 eV of the vacuum is left out.", "r²SCAN+rVV10": {"clean_slab_over_the_whole_zone": {"highest_filled": -8.49, "lowest_empty": -2.05}, "free_adsorbate": {"highest_filled": -8.67, "lowest_empty": -3.37}, "with_the_adsorbate_on_the_mesh": {"highest_filled": -8.43, "lowest_empty": -3.71, "shares_of_those_on_the_adsorbate": [0.95, 0.93]}}, "HSE06": {"clean_slab_over_the_whole_zone": {"highest_filled": -9.4, "lowest_empty": -1.85}, "free_adsorbate": {"highest_filled": -9.3, "lowest_empty": -3.11}, "with_the_adsorbate_on_the_mesh": {"highest_filled": -9.04, "lowest_empty": -3.4, "shares_of_those_on_the_adsorbate": [0.96, 0.93]}}}, "runs_below": "They are those on the slab with its adsorbate, and any that ran out of memory. The references' had like inputs, and are left out with their warnings. The first steps were stopped after six on purpose, which the DFT code can call a failure.", "run_times": ["relaxations with a learned potential, and not DFT (125 atoms): 19 s on one shared H100.", "search for poses with the learned potential PET-MAD-S 1.6.0 and D3 (125 atoms): 1,538 s on 16 vCPUs (AMD EPYC).", "r²SCAN+rVV10 first steps from several poses in the DFT code, 3 runs (125 atoms): 99 to 311 s each on 8 vCPUs (AMD EPYC, Intel Xeon).", "r²SCAN+rVV10 relaxation, 3 runs (125 atoms): 29 to 136 s each on 8 vCPUs (AMD EPYC).", "r²SCAN+rVV10 forces at displaced structures, for vibrations, in the DFT code (125 atoms): 1,288 s on 8 vCPUs (Intel Xeon).", "r²SCAN+rVV10 single point, 3 runs (125 atoms): 133 to 372 s each on 8 vCPUs (AMD EPYC, Intel Xeon).", "rev-vdW-DF2 and RPBE single points (125 atoms): 37 s on 8 vCPUs (Intel Xeon).", "HSE06 single point (125 atoms): 272 s on 8 vCPUs (AMD EPYC).", "ωB97M-V single point (125 atoms): 722 s on 8 vCPUs (AMD EPYC)."]}